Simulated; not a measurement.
{"formula": "ScAlTeO6", "space_group": "P-31c", "property": "point defect", "of": {"defect": "Zr on Sc's site"}, "method": {"name": "HSE06 supercell at one k-point, with the atoms held where r²SCAN left them after a search in PBEsol, and corrected for its size", "program": "VASP 6.6.1, with our DFT code for the band gap and the permittivities, and pydefect 0.10.1 for the correction"}, "notes": ["Charges from +1 to −1 were calculated, in a supercell of 72 atoms whose images lie 9.9 Å apart. There, at one mean-value k-point, away from Γ, VASP relaxed eight defect structures with PBEsol, and then, with r²SCAN, the best at each charge that the defect held. A relaxation stops, often at its first step in the second functional, once it is predicted to gain under 4 meV more in the first or 8 meV in the second, and that gain is counted. One that runs out of steps may have up to 50 meV left. The size correction (after Kumagai and Oba) uses a static permittivity of 13.3 to 13.4 by axis.", "Where Zr has a partly filled d or f shell, its levels are less sure, since its structures and spins come from semilocal functionals, and a hybrid too can misplace such a shell.", "Only the nearest neighbours are listed, so longer bonds may be left out.", "The remaining notes are on the crystal's structure and ground state.", "The gap in r²SCAN is typically 20 to 30% too narrow, by our tests."], "caution": "Some of these results are doubtful; see the notes after them.", "values": {"host_band_gap_eV": 5.29, "stable_charges": [1, -1], "transition_levels": [{"charges": "+1/-1", "above_valence_band_eV": 4.17, "below_conduction_band_eV": 1.12}]}, "structure": {"cell": {"a": 4.957, "c": 9.149}, "sites": [["Sc", "2b", 0, 0, 0], ["Al", "2c", "1/3", "2/3", 0.25], ["Te", "2d", "2/3", "1/3", 0.25], ["O", "12i", 0.0026, 0.355, 0.1361]], "relaxed_in": "r²SCAN", "starting_structure": "a calculated one from the Alexandria database"}, "ground_state": {"method": "r²SCAN", "program": "our DFT code", "energy_above_hull_meV_per_atom": 24, "magnetic_order": "none"}, "notes_on_the_results": {"notes": ["VASP then ran HSE06 on four of the defect's structures and on the perfect cell, with the atoms held. Those are the states that were stable in r²SCAN or might become so, with any other spin that lay lowest in PBEsol but that neither of the two could hold, and the hybrid hasn't tested any other charge. The valence-band top is the perfect cell's highest level, moved by r²SCAN's step from its k-point to the true top, and the gap of 5.3 eV is HSE06's by our DFT code. These values leave out spin–orbit coupling, which hardly changes the ground state's gap.", "As the Fermi level rises through the gap, the defect's charge goes from +1 to −1. (+1/−1) lies 4.17 eV above the valence-band top and 1.12 eV below the conduction-band bottom. It takes more than one electron at once (negative U), and there the charge 0 lies 0.28 eV higher.", "Counting from the valence-band top, the study from r²SCAN's energies, in the same gap, has (+1/0) at 4.05 eV; (0/−1) unsettled at 4.35 eV. That study's energy at a charge of 0 isn't plain r²SCAN's, whose self-interaction tends to spread a carrier. The trapped electron's energy is taken from its orbital, as calculated in the same structure without that carrier. Not all of that study's levels are settled.", "At a charge of +1, it has 6 O at 2.13 Å, where Sc had 6 O at 2.15 Å. At a charge of −1, it has 6 O at 1.93 to 2.20 Å, where Sc had 6 O at 2.15 Å.", "With self-interaction taken out, the study in r²SCAN traps an electron 1.24 eV from the conduction-band bottom, at a charge of 0. Methods can differ by half an eV or more on such a carrier, even on one structure.", "HSE06 often makes so wide a gap too narrow, by a few tenths of an eV or, in the widest, by over 2 eV, so levels may lie further from one edge or both than is given, and one just inside the true gap may be missed."], "on_the_method": {"known_error": "Twenty donors' levels were 0.13 eV from measured ones on average, but the eight deeper than 0.1 eV were 0.3 off and the worst 1.2."}}, "run_times": {"this_property": ["Our DFT code, r²SCAN single point (18 atoms, 75 k-points): 7 s on 4 vCPUs (AMD EPYC).", "Our DFT code, HSE06 single point with band energies (18 atoms, 32 k-points, bands at 3 k-points): 35 s on 16 vCPUs (AMD EPYC).", "Our DFT code, r²SCAN single point with band energies (18 atoms, 144 k-points, bands at 4 k-points): 12 s on 4 vCPUs (AMD EPYC).", "Our DFT code, r²SCAN DFPT Γ-point phonons, permittivity and Born charges with their ground state (18 atoms, 75 k-points, further k-points of its own for the field's response): 35 s on 16 vCPUs (AMD EPYC).", "pydefect, finite-size charge corrections, 13 runs: 2 to 3 s each on 4 vCPUs (AMD EPYC), summing to 29 s.", "Its runs, timed or not, include those on the perfect crystal, and the semilocal search for the defect's structures."]}}